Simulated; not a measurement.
{"formula": "CsIO3", "space_group": "R3m", "property": "relaxed structure and ground state", "method": {"name": "r²SCAN+D3", "program": "dft", "in_general": "The crystal is relaxed with density functional theory in a plane-wave PAW code, using r²SCAN+D3, with spin. That is r²SCAN, a meta-GGA functional, with the D3(BJ) correction for dispersion forces. DFT starts from a learned potential's guess (PET-MAD or PET-OMat) where that lies near the starting structure, and from the starting structure too where the guess goes far. A few collinear magnetic orders are tried wherever a moment survives, and the relaxation keeps the starting symmetry unless such an order lowers it. All this is at 0 K, for perfectly ordered crystals, without zero-point energy, spin–orbit coupling or a Hubbard U. D3 adds an attraction between pairs of atoms, whose strength goes by their elements and their numbers of neighbours. It is used with Becke–Johnson damping and without its three-body term. D4 has one, but its pair terms differ too, since they depend on charges and have other fitted numbers. In the binding between layers, chains or molecules, that difference outweighed the triples in about half of 38 crystals that we compared. For some elements the pairs' strength can change abruptly with the number of neighbours, which put steps of up to 75 meV per atom in the energies of their measured crystals as we scaled the cells. Such steps turned up with Cr, Mn, Fe, Co, Ni, Ge, Mo, Tc, Ru, Pd, In, Sn, W, Re, Tl and Pb, though seldom with some of them."}, "structure": {"cell": {"a": 6.581, "c": 8.024}, "sites": [["Cs", "3a", 0, 0, 0], ["I", "3a", 0, 0, 0.4823], ["O", "9b", 0.1407, 0.8593, 0.3768]], "relaxed_in": "r²SCAN+D3", "starting_structure": "a calculated one from the Open Quantum Materials Database", "before_relaxation": {"space_group": "R3m", "cell": {"a": 6.53, "c": 8.004}, "sites": [["Cs", "3a", 0, 0, 0], ["I", "3a", 0, 0, 0.4803], ["O", "9b", 0.1435, 0.8565, 0.373]]}}, "values": {"volume_Å3_per_atom": 20.07, "density_g_per_cm3": 5.09, "formation_energy_eV_per_atom": -1.063, "band_gap_eV": 3.41, "least_direct_gap_eV": 3.41, "magnetic_order": "none"}, "notes_on_the_results": {"notes": ["Relaxed CsIO₃: space group R3m, 5 atoms in the primitive cell, 20.07 Å³ per atom, 5.09 g/cm³", "Neighbours: Cs has 12 O (3 at 3.20, 6 at 3.32 and 3 at 3.42 Å) [CsO₁₂ cuboctahedron]. I has 3 O at 1.81 Å [IO₃ trigonal pyramid]. O has 1 I at 1.81 Å and 4 Cs (1 at 3.20, 2 at 3.32 and 1 at 3.42 Å).", "Formation energy: −1.063 eV per atom, from bcc Cs (space group Im-3m), solid I₂ (space group Cmce) and O₂ molecules.", "Magnetism: no moments survive from a start with parallel spins.", "Band gap (r²SCAN+D3): 3.41 eV, direct, at the zone-boundary point k = (0, 1, 0.5). Here k is in the reciprocal axes of the conventional cell."]}, "run_times": {"this_calculation": ["r²SCAN+D3 single point, 2 runs (5 atoms): 5 s (108 k-points, spin-polarised) and 10 s (500 k-points) on 4 vCPUs.", "r²SCAN+D3 relaxation (5 atoms, 108 k-points, 6 steps): 7 s on 4 vCPUs (AMD EPYC).", "r²SCAN+D3 single point with band energies, 2 runs (5 atoms, 108 k-points): 7 s (bands at 17 k-points) and 15 s (bands at 69 k-points) on 4 vCPUs.", "s-dftd3, D3 dispersion energies at several volumes (5 atoms): 2 s on 4 vCPUs (AMD EPYC).", "Together these used 3.1 vCPU-minutes."]}}